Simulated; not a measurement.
{"formula": "Tl2Ag2PtO6", "space_group": "C2/m", "property": "relaxed structure and formation energy", "method": {"name": "r²SCAN", "program": "our DFT code", "known_error": "On oxides and halides in our tests, it missed measured formation enthalpies by 0.07 eV per atom and volumes by 1% on average. Its competing phases and elements may have used any of our builds. Put on one zero, their energies agreed within 0.13 meV per atom in nine of ten, but about one magnetic run in fifty ended in another state."}, "notes": ["The values with spin–orbit coupling rest on a further run, with no atom moved. All the others leave it out. In our tests on six compounds, our DFT code and VASP differed by 0.01 eV per atom on average in the coupling's effect on the formation energy.", "The hull is built from a list of measured and predicted phases of these elements, in the same method. Most of those were relaxed by a learned potential and then loosely by DFT, which in a few left the potential's cell as it was.", "In our tests the cohesive energies of 22 transition metals missed by 0.4 eV per atom on average, and a compound carries its elements' errors in proportion.", "Without spin–orbit coupling, which lowers free atoms of Tl, Pb, Bi and Po, the cohesive energy is too high.", "A label such as O1 counts that element's sites, in the structure's order.", "The formation energy is relative to hcp Tl, fcc Ag, fcc Pt and O₂ molecules.", "Our list of phases has no other structure of this formula, so none was compared.", "r²SCAN puts Cu's and Ag's filled d levels too high, so such a compound's gap is typically 0.8 to 1.5 eV too narrow, and can close."], "caution": "Some of these results are doubtful; see the notes after them.", "structure": {"cell": {"a": 5.826, "b": 9.959, "c": 6.111, "beta": 91.61}, "sites": [["Tl", "4g", 0, 0.3374, 0], ["Ag", "4h", 0, 0.1496, 0.5], ["Pt", "2a", 0, 0, 0], ["O", "4i", 0.2997, 0, 0.1675], ["O", "8j", 0.1322, 0.1499, 0.8237]], "relaxed_in": "r²SCAN", "before_relaxation": {"source": "a calculated one from the Alexandria database", "space_group": "C2/m", "cell": {"a": 5.941, "b": 10.115, "c": 6.326, "beta": 95.67}, "sites": [["Tl", "4g", 0, 0.3378, 0], ["Ag", "4h", 0, 0.1479, 0.5], ["Pt", "2a", 0, 0, 0], ["O", "4i", 0.3103, 0, 0.1625], ["O", "8j", 0.1185, 0.1496, 0.8271]]}}, "values": {"formation_energy_eV_per_atom": -0.582, "energy_above_hull_meV_per_atom": 65, "cohesive_energy_eV_per_atom": 3.55, "band_gap_eV": 0.58, "gap_is_direct": false, "least_direct_gap_eV": 0.64, "density_g_per_cm3": 8.58, "volume_Å3_per_atom": 16.11, "magnetic_order": "none", "formation_energy_with_spin_orbit_eV_per_atom": -0.571, "band_gap_with_spin_orbit_eV": 0.58, "least_direct_gap_with_spin_orbit_eV": 0.64, "dimensions_of_bonding": 3, "is_polar": false, "nearest_neighbours_Å": {"Pt–O": 2.0, "Ag–O": 2.1, "Tl–O": 2.26}, "neighbours": {"Tl": "6 O (2 at 2.26, 2 at 2.30 and 2 at 2.37 Å) [TlO₆ octahedron, angles 71 to 103°]", "Ag": "2 O at 2.10 Å (180° apart) and 1 Ag at 2.98 Å [2 more O at 3.10 Å]", "Pt": "6 O (2 at 2.00 and 4 at 2.01 Å) [PtO₆ octahedron, angles 84 to 96°]", "O1": "1 Pt at 2.00 Å and 2 Tl at 2.26 Å", "O2": "1 Pt at 2.01 Å, 1 Ag at 2.10 Å and 2 Tl at 2.30 and 2.37 Å"}, "shortest_distances_of_other_pairs_Å": {"Tl–Tl": 3.24, "Tl–Pt": 3.33, "Ag–Pt": 3.4, "Tl–Ag": 3.58}, "lowest_mixture_of_other_formulas": [{"formula": "Tl2Pt2O7", "space_group": "Fd-3m", "share_of_atoms": 0.5, "formation_energy_eV_per_atom": -0.852, "structure_is_from": "the Materials Project"}, {"formula": "TlAgO2", "space_group": "P6_3/mmc", "share_of_atoms": 0.364, "formation_energy_eV_per_atom": -0.553, "structure_is_from": "the Materials Project"}, {"formula": "Ag2O", "space_group": "Pn-3m", "share_of_atoms": 0.136, "formation_energy_eV_per_atom": -0.148, "structure_is_from": "the Materials Project"}], "energy_above_that_mixture_meV_per_atom": 65}, "notes_on_the_results": {"notes": ["DFT reaches this structure both by itself and after a learned potential has taken the relaxation's first steps. No distortion of lower symmetry was looked for, except any that an order of spins or orbitals brings, so the crystal may be unstable against one.", "With a gap as narrow as this crystal's, r²SCAN can put the wrong valley lowest, as it does in Ge.", "Through its 6 O, Tl shares edges with 3 Tl and 3 Pt. Through its 6 O, Pt shares edges with 6 Tl. That count leaves out Ag.", "No lower state came from starting with parallel or opposed spins.", "The band gap is indirect, from the zone-boundary point k = (0.5, 0.5, −0.5) to Γ. The least direct gap lies at Γ. Here k is in the reciprocal axes of the conventional cell.", "Spin–orbit coupling changes the gap by at most a third, and on average narrows the direct gaps by under a third of the least one, so the bands are taken not to be inverted by it."]}, "run_times": {"relaxation_and_ground_state": ["The learned potential PET-MAD, first guess at the structure, which DFT may not use (11 atoms): 10 s on 4 vCPUs (AMD EPYC).", "Our DFT code, r²SCAN single point, 8 runs (11 atoms): from 8 s (72 k-points, light settings) to 24 s (256 k-points) on 4 vCPUs (Intel Xeon), summing to 2.2 min.", "Our DFT code, r²SCAN relaxation (11 atoms, 5×5×5 k-mesh, 7 steps): 13 s on 16 vCPUs (Intel Xeon).", "Our DFT code, r²SCAN relaxation, 2 runs (11 atoms, 60 k-points): 9 s (2 steps) and 22 s (7 steps) on 4 vCPUs (Intel Xeon).", "Our DFT code, r²SCAN single point with band energies (11 atoms, 128 k-points, bands at 213 k-points): 18 s on 16 vCPUs (Intel Xeon).", "Our DFT code, r²SCAN single point with band energies, 2 runs (11 atoms, 128 k-points): 14 s (bands at 15 k-points) and 16 s (bands at 37 k-points) on 4 vCPUs (Intel Xeon).", "Our DFT code, r²SCAN+SOC single point with band energies, 2 runs (11 atoms, 72 k-points): 9 s (bands at 12 k-points) and 15 s (with a search for the band edges over many further k-points) on 16 vCPUs.", "Together these used 28 vCPU-minutes."]}}